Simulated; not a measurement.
{"formula": "K2Tl2PtO6", "space_group": "C2/m", "property": "Bader charges", "method": {"name": "r²SCAN, with Bader's analysis of the density", "program": "our DFT code", "known_error": "In our tests on over 100 crystals, our DFT code's and VASP's mean charges of an element differed by 0.01 e in the median, and by about 0.3 e at most, in perchlorates, where our DFT code's match a calculation with all the electrons."}, "notes": ["A Bader charge is not an oxidation state: in a salt it's usually smaller, and in an alloy it also counts how the atoms share the space.", "Our own script averages the atoms' charges, and gives any maximum of the density on a bond between two like atoms of a non-metal or metalloid to those atoms.", "The values leave out spin–orbit coupling.", "The remaining notes are on the crystal's structure and ground state.", "In our tests on compounds of Rh, Ir, Pd, Pt or Au with oxygen or a halogen, the gap in r²SCAN was typically 30 to 50% narrower than HSE06's, which may itself be too wide."], "structure": {"cell": {"a": 5.843, "b": 9.894, "c": 6.423, "beta": 107.74}, "sites": [["K", "4g", 0, 0.1696, 0], ["Tl", "4h", 0, 0.3353, 0.5], ["Pt", "2c", 0, 0, 0.5], ["O", "4i", 0.232, 0, 0.3236], ["O", "8j", 0.206, 0.1491, 0.6782]], "relaxed_in": "r²SCAN", "starting_structure": "a calculated one from the Alexandria database"}, "values": {"mean_charges_e": {"K": 0.86, "Tl": 1.46, "Pt": 1.63, "O": -1.04}, "mean_basin_volumes_Å3": {"K": 19.3, "Tl": 17.2, "Pt": 12.6, "O": 14.4}}, "ground_state": {"method": "r²SCAN", "program": "our DFT code", "energy_above_hull_meV_per_atom": 0, "magnetic_order": "none"}, "notes_on_the_results": {"notes": ["The basins leave out 3% of the cell, where the density is under 0.001 electrons per bohr³."]}, "run_times": {"this_property": ["Our DFT code, r²SCAN single point with Bader charges (11 atoms, 245 k-points): 25 s on 4 vCPUs (Intel Xeon)."]}}